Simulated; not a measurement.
{"formula": "MgZn7Se8", "space_group": "F-43m", "property": "surface energy and band edges", "of": {"face": "(3 3 1)", "terminations": ["4 Se, with MgZn3 at 0.32 Å beneath it as cut", "4 Zn, with 4 Se at 0.34 Å beneath it as cut"]}, "method": {"name": "r²SCAN on a slab", "program": "dft"}, "notes": ["The cut breaks 7.1 Zn–Se (2.45 to 2.47 Å) and 1.4 Mg–Se (2.53 Å) bonds per nm², for the two new faces together.", "The slab's two sides differ, so its energy and stress are their means, and any pair of numbers is in the order of the terminations.", "The slab is bare and stoichiometric. A learned potential (PET-OMat) chose its cut.", "The remaining notes are on the crystal's structure and ground state.", "The gap in r²SCAN is typically 20 to 30% too narrow, by our tests."], "caution": "Some of these results are doubtful; see the notes after them.", "structure": {"cell": {"a": 11.402}, "sites": [["Mg", "4a", 0, 0, 0], ["Zn", "4b", 0.5, 0.5, 0.5], ["Zn", "24g", 0, 0.25, 0.25], ["Se", "16e", 0.128, 0.128, 0.128], ["Se", "16e", 0.6251, 0.6251, 0.6251]], "relaxed_in": "r²SCAN", "starting_structure": "an ordered model of a disordered alloy, made by putting other elements into a structure from the Materials Project or the Crystallography Open Database and relaxing it with the learned potential PET-OMat", "slab": {"atoms": 96, "thickness_A": 15.7, "surface_cell": {"a": 8.06, "b": 18.03, "gamma": 77.1}}}, "values": {"mean_surface_energy_J_per_m2": null, "ionisation_energy_eV": null, "electron_affinity_eV": null}, "ground_state": {"method": "r²SCAN", "program": "dft", "energy_above_hull_meV_per_atom": 9, "magnetic_order": "none"}, "notes_on_the_results": {"notes": ["As cut, the slab seems to have an electric field inside, from a polar cut or from charge that passes between its sides, and it wasn't relaxed. Another termination of this face needn't have one. Such a field tilts a slab's levels, and makes its energy depend on its thickness. So its figures are unreliable, and none is given as a value."], "on_the_method": {"known_error": "None applies, since it gives no value."}}, "run_times": {"this_property": ["The learned potential PET-OMat, first guess at the structure, which DFT may not use (16 atoms): 13 s on 4 vCPUs (AMD EPYC).", "The learned potential PET-OMat, screening and relaxations of candidate slabs, 4 runs (at most 128 atoms): from 60 s (1 face) to 2.3 min (7 faces) on 16 vCPUs, summing to 5.7 min.", "r²SCAN single point, 16 runs: from 16 s (16 atoms, 66 k-points) to 13 min (128 atoms, 21 k-points, cell with vacuum) on 16 vCPUs (AMD EPYC), summing to 52 min.", "r²SCAN single point, 5 runs: from 19 s (16 atoms, 36 k-points) to 58 s (16 atoms, 90 k-points) on 4 vCPUs (AMD EPYC), summing to 2.6 min.", "r²SCAN relaxation in a fixed cell, 4 runs (4 k-points, cell with vacuum): from 15 s (32 atoms, 4 steps) to 48 s (80 atoms, 4 steps) on 16 vCPUs (AMD EPYC), summing to 1.9 min.", "r²SCAN single point with band energies, 2 runs (cell with vacuum): 41 s (48 atoms, 9 k-points, bands at 11 k-points) and 3.0 min (80 atoms, 6 k-points, bands at 14 k-points) on 16 vCPUs (AMD EPYC).", "r²SCAN single point with band energies (16 atoms, 3×3×3 k-mesh, bands at 1 k-point): 11 s on 4 vCPUs (AMD EPYC).", "HSE06 single point (16 atoms, 3×3×3 k-mesh): 15 s on 16 vCPUs (AMD EPYC).", "HSE06 single point, 2 runs (4 k-points, cell with vacuum): 6.5 min (32 atoms) and 42 min (48 atoms) on 16 vCPUs (AMD EPYC).", "Together these used 30 vCPU-hours.", "These runs were for 6 cuts of its faces together."]}}